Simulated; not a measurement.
{"property": "binding of a point defect to a dislocation", "host": "GaAs", "host_structure": "zinc-blende", "dislocation": "Lomer edge dislocation", "burgers_vector": "1/2⟨110⟩, 4.01 Å long", "line": "⟨110⟩", "glide_plane": "{001}", "core": "As core", "form": "5/7 ring (rings as seen along the line)", "defect": "As in place of Ga", "series": ["Substitutes for Ga, and its vacancy, at the Lomer edge dislocation (As core) in GaAs, by defect", "As in place of Ga at the dislocations of GaAs, by dislocation"], "definition": "The defect's energy in the perfect crystal less that at its best place found at the core, each over the same cell without it, so that a positive value means attraction. The defect is defined by the atoms added and removed, and may take any shape. The main value has the Fermi level 47% of the way up each method's own gap, which is about as near to the middle as the clean cores stay neutral in HSE06, and on each side the charge that HSE06 makes stable there, among those found. The cores' own bands keep their filling.", "cell": "A periodic cell of 560 atoms, 16.0 Å long along the line, has two straight dislocations of opposite sign. Each lies 20 Å from the nearest other, and the cell was strained to cancel its mean stress, except along the line. The two cores are chemically unlike, and can carry opposite charges, which shifts each one's electrostatic potential. One dislocation takes the defect.", "method": "Plane-wave PAW DFT in our DFT code, at 0 K, with no vibrations or spin–orbit coupling. Every run has a cutoff of 330 eV (the middle of its fade, and below the program's default for many elements), with our DFT code's larger frozen core for As, and Gaussian smearing of 0.01 eV. r²SCAN relaxed the structures, at its own lattice. The values in HSE06 and a dielectric-dependent r²SCAN hybrid (8.6% exact exchange, which is 1/ε∞ in r²SCAN) are single points on those. Each supercell's energy follows our DFT code's search for lower electronic states, magnetic ones included. The reference is a perfect supercell of 576 atoms with the same length along the line. Forces are under 0.02 eV/Å, at the k-point (¼, ¼, ¼). Charged cells have Kumagai and Oba's correction, with r²SCAN's static permittivity (a mean of 13.7), and the two cells are aligned by the potential at the atoms farthest from the cores. A charge counts only where our own test finds its carriers bound to the defect, and not spread through the cell or along a core. A carrier that only a hybrid's own relaxation would trap is missed.", "search": "At the core the learned potential PET-MAD made 56 relaxations, from unlike sites and from random leaps. At each charge of the main search another learned potential relaxed 36 starts. DFT relaxed 25 structures: the lowest of those and some sites picked for their strain or bonding, and at other charges its own lowest and some with a bond opened, and some for their likeness to the crystal's best. The perfect crystal was searched likewise, with 15 in DFT.", "known_errors": "This kind of calculation missed its small check against measurements. In Si, r²SCAN binds neutral O 44% and neutral B 90% more strongly than measured, and neutral Au 53% more weakly, though measurements average over sites. A weaker check of sites, mostly against images of nitride alloys, passed with 9 of 10: in eight cases in GaN, AlN and diamond (four from one experiment) r²SCAN puts the solute on the observed side of the core, as its size alone would, and in GaN it picks the dislocation that gathers more Al, but not the one that gathers more Mg. Binding energies in other hosts, and the charge levels, are unchecked. In 15 repeats, a cell with 1.8 times the atoms changed r²SCAN's binding by 0.025 eV (3%) on average, and by up to 0.08 eV (20%) for a charged dopant in GaAs. In 5, a longer line changed it by 0.016 eV (1%) on average. In 29 random cases, two searches from different seeds, one twice as wide and neither with exchanges of atoms, gave main values within 0.05 eV in 25. For a vacancy and an interstitial in SiC they differed by 0.6 and 0.7 eV (19 and 66%). In 6 cases the energy at some charge differed by over 0.1 eV, so the other charges and the levels are less sure. On 67 bindings in 14 semiconductors, r²SCAN in VASP differed by 0.024 eV (2%) on average, and at most by 0.18 eV (43%), for Cu in InP. That leaves out five in which VASP ended in another spin state, and those in which it gave no value. In 58 tests of r²SCAN, PBEsol and RPBE on small cells, these settings gave forces within 0.5% of those at 600 eV with the default cores.", "doubts": ["Some of these results are doubtful; see the notes after them."], "charge": {"at_the_core": 0, "in_the_perfect_crystal": 1}, "binding_energy_eV": {"r²SCAN": 0.9, "HSE06": 0.84, "dielectric-dependent r²SCAN hybrid": 0.91}, "by_charge": {"+2": {"r²SCAN at the core": "leaves holes in a band", "r²SCAN in the perfect crystal": "4 As at 2.49 Å, 0.0 μB"}, "+1": {"r²SCAN at the core": "leaves holes in a band", "r²SCAN in the perfect crystal": "4 As at 2.55–2.56 Å, 1.0 μB"}, "0": {"r²SCAN at the core": "4 As at 2.55–2.87 Å, 0.0 μB", "r²SCAN in the perfect crystal": "4 As at 2.60–2.61 Å, 0.0 μB", "binding_eV": {"r²SCAN": 1.06, "HSE06": 1.05}}, "−1": {"r²SCAN at the core": "4 As at 2.47–3.05 Å, 1.0 μB, but not stable while the clean core is neutral, so the core itself may hold these carriers", "r²SCAN in the perfect crystal": "3 As at 2.51–2.53 Å, 1.0 μB, and metastable, as freeing carriers to a band gains 0.60 eV"}, "−2": {"r²SCAN at the core": "3 As at 2.55–2.70 Å, 0.0 μB, but not stable while the clean core is neutral, so the core itself may hold these carriers", "r²SCAN in the perfect crystal": "4 As at 2.53–3.12 Å, 0.0 μB, and metastable, as freeing carriers to a band gains 1.17 eV"}}, "charge_levels": {"about": "Transitions between the charges that count, in eV above the perfect crystal's valence edge, so with no shallow, hydrogen-like ones. HSE06 has only the charges that r²SCAN makes stable in or near its gap, at the core or in the crystal. The core's are given only within the window in which the clean core stays neutral, as judged by the clean array's bands and by opening a bond to trap two carriers.", "r²SCAN": {"crystal's_gap": 0.96, "in_the_perfect_crystal": {"+2/+1": 0.22, "+1/0": 0.61}, "window": [0.24, 0.37], "at_the_core": "none found", "binding_eV_with_the_Fermi_level_at_the_window's_ends": [0.69, 0.82]}, "HSE06": {"crystal's_gap": 1.36, "in_the_perfect_crystal": {"+2/+1": 0.5, "+1/0": 0.86}, "window": [0.28, 0.69], "at_the_core": "none found", "binding_eV_with_the_Fermi_level_at_the_window's_ends": [0.26, 0.89]}}, "structures_in_r²SCAN": {"about": "Of the main states. Atoms are given in Å from the guest, with z along the line, and at the core y normal to {001}. The crystal's nearest neighbours are 2.45 Å apart. A Löwdin charge depends on its basis, and suits only a comparison of the two places.", "clean_core": {"period_ang": 4.01, "in_8.02_ang_of_line": {"rings_of_3_4_5_or_7_atoms": {"5": 4, "7": 4}, "atoms_without_their_four_usual_neighbours": {"As bonded to 1 As and 3 Ga": 4}}, "shortest_and_longest_bonds_ang": {"Ga–As": [2.36, 2.66], "As–As": [2.49, 2.49]}, "least_and_greatest_bond_angle_deg": [93, 127]}, "at_the_core": {"ang_from_the_core's_middle": 3.2, "side": "away from the extra half-plane (stretched)", "clean_site's_Voronoi_volume_percent_over_the_crystal's": 18.9, "clean_site's_neighbours": {"As": 4}, "nearest_atoms": "4 As at 2.55–2.87 Å", "ang_off_its_site": 0.07, "host_atoms_that_moved_over_0.3_bonds": 0, "Lowdin_charge_e": 0.18, "moment_added_to_the_cell_muB": 0.0, "atoms": ["As 0.00 0.00 0.00", "As 0.00 -1.61 1.98", "As 0.00 -1.61 -1.98", "As 2.55 1.30 0.00", "As -2.56 1.29 0.00", "Ga 0.00 -0.04 -3.97", "Ga 0.00 -0.04 3.97", "Ga 2.10 -3.10 1.98", "Ga 2.10 -3.10 -1.99", "Ga -2.11 -3.10 -1.98", "Ga -2.11 -3.10 1.98", "Ga 2.80 2.69 2.00", "Ga 2.80 2.69 -2.00", "Ga -2.80 2.69 -2.00", "Ga -2.81 2.69 2.00"]}, "in_the_perfect_crystal": {"nearest_atoms": "4 As at 2.55–2.56 Å", "ang_off_its_site": 0.0, "host_atoms_that_moved_over_0.3_bonds": 0, "Lowdin_charge_e": 0.22, "moment_added_to_the_cell_muB": 1.0, "guest's_Hirshfeld_moment_muB": 0.07, "charge_correction_eV": 0.05, "atoms": ["As 0.00 0.00 0.00", "As 0.00 2.55 0.00", "As 1.21 -0.85 2.08", "As 1.21 -0.85 -2.08", "As -2.41 -0.85 0.00", "Ga -0.02 0.02 4.04", "Ga -0.02 0.02 -4.05", "Ga -1.18 3.29 -2.04", "Ga -1.18 3.29 2.04", "Ga 1.16 -3.32 2.00", "Ga 1.16 -3.32 -2.00", "Ga -2.31 -3.32 0.00", "Ga -3.50 0.02 2.04", "Ga -3.50 0.02 -2.04", "Ga 2.36 3.29 0.00", "Ga 3.52 0.02 -2.00", "Ga 3.52 0.02 2.00"]}}, "notes_on_the_results": {"doubts": ["In HSE06 no state at the core was found to hold the charge of +1 that the defect has in the crystal, so the binding is a lower bound.", "In r²SCAN the clean cell would itself take up charge at that Fermi level, so the neutral line isn't the true reference there.", "So whatever happens over about 5 Å from a core may owe more to the cell than to a lone dislocation."]}, "run_times": ["r²SCAN relaxation of the host alone in the dipole's cell, with a search for lower electronic states, in our DFT code (560 atoms): 49 s on one H200.", "a search of a defect's sites and shapes, with the learned potential PET-MAD, 2 runs (560 to 576 atoms): 176 to 210 s each on 16 vCPUs (Intel Xeon).", "r²SCAN relaxation of the defect in the dipole's cell, with a search for lower electronic states, in our DFT code, 25 runs (560 atoms): 47 to 211 s each on one H100.", "relaxations with a learned potential, and not DFT, 9 runs (560 to 576 atoms): 4 to 8 s each on one shared H100.", "HSE06 single point of the defect in the dipole's cell, with a search for lower electronic states, in our DFT code, 5 runs (560 atoms): 90 to 103 s each on one H100.", "HSE06 single point of the host alone in the dipole's cell, with a search for lower electronic states, in our DFT code (560 atoms): 83 s on one H200.", "r²SCAN relaxation of carriers that the clean core traps, in the dipole's cell, with a search for lower electronic states, in our DFT code (560 atoms): 52 s on one H100.", "r²SCAN relaxation of carriers that the clean core traps, in the dipole's cell, with a search for lower electronic states, in our DFT code (560 atoms): 59 s on one H200.", "dielectric-dependent r²SCAN hybrid single point of the defect in the dipole's cell, with a search for lower electronic states, in our DFT code (560 atoms): 118 s on one H100.", "dielectric-dependent r²SCAN hybrid single point of the host alone in the dipole's cell, with a search for lower electronic states, in our DFT code (560 atoms): 116 s on one H200.", "r²SCAN relaxation of the host alone in the perfect supercell, with a search for lower electronic states, in our DFT code (576 atoms): 41 s on one H100.", "r²SCAN relaxation of the defect in the perfect supercell, with a search for lower electronic states, in our DFT code, 15 runs (576 atoms): 45 to 145 s each on one H100.", "HSE06 single point of the defect in the perfect supercell, with a search for lower electronic states, in our DFT code, 3 runs (576 atoms): 94 to 108 s each on one H100.", "HSE06 single point of the host alone in the perfect supercell, with a search for lower electronic states, in our DFT code (576 atoms): 87 s on one H200.", "dielectric-dependent r²SCAN hybrid single point of the defect in the perfect supercell, with a search for lower electronic states, in our DFT code (576 atoms): 126 s on one H100.", "dielectric-dependent r²SCAN hybrid single point of the host alone in the perfect supercell, with a search for lower electronic states, in our DFT code (576 atoms): 114 s on one H200."]}